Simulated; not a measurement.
{"formula": "K2(BF4)F2", "space_group": "Cm", "property": "effective masses", "method": {"name": "r²SCAN without spin–orbit coupling or phonons, as the bare bands' conductivity masses, averaged over each edge's carriers at 300 K", "program": "The DFT code and BoltzTraP2 26.3.1"}, "notes": ["A carrier's mass is the harmonic mean over directions.", "The distance to the next band is the least at one k-point, among the states within 0.1 eV of the edge.", "The masses are averaged over magnetic domains.", "The moments are held in their order, which a real crystal may have lost at 300 K. Another order, even of nearly the same energy, can halve or double a heavy mass.", "Values are capped at 50 mₑ. A heavier mass is only rough, and the interpolation's noise can make it far too light.", "The remaining notes are on the crystal's structure and ground state.", "Where the moments lie on non-metals, the gap in r²SCAN can be far narrower than a hybrid functional's.", "r²SCAN can choose the wrong magnetic order, or give one to a crystal that really has none."], "caution": "Some of these results are doubtful; see the notes after them.", "values": {"electron_mass_mₑ": "over 50", "electron_masses_by_direction_mₑ": {"along b": "over 50", "along c": "over 50", "normal to the bc plane": "over 50"}, "electron_density_of_states_mass_mₑ": 31, "effective_density_of_conduction_states_at_300_K_per_cm3": 4.4e+21, "distance_to_the_next_conduction_band_of_its_spin_eV": "over 5", "hole_mass_mₑ": 36, "hole_masses_by_direction_mₑ": {"along a": 18, "along b": 42, "normal to the ab plane": "over 50"}, "hole_density_of_states_mass_mₑ": 19, "effective_density_of_valence_states_at_300_K_per_cm3": 2e+21, "distance_to_the_next_valence_band_of_its_spin_eV": 0.01}, "structure": {"cell": {"a": 9.607, "b": 5.478, "c": 4.99, "beta": 92.66}, "sites": [["K", "2a", 0, 0, 0], ["K", "2a", 0.3031, 0, 0.5123], ["B", "2a", 0.6186, 0, 0.5835], ["F", "2a", 0.5707, 0, 0.8417], ["F", "2a", 0.7635, 0, 0.5757], ["F", "4b", 0.0648, 0.2885, 0.4519], ["F", "4b", 0.28, 0.1775, 0.0165]], "relaxed_in": "r²SCAN", "starting_structure": "a calculated one from the Alexandria database"}, "ground_state": {"method": "r²SCAN", "program": "dft", "energy_above_hull_meV_per_atom": 41, "magnetic_order": "antiferromagnetic", "kind_of_order_is_decided_in_this_method": false}, "notes_on_the_results": {"notes": ["Electrons: 95 mₑ along b, 120 along c and 7100 normal to the bc plane, with a harmonic mean of 160. Their density-of-states mass, with all bands and valleys, is 31.3 mₑ. At the edge's own wavevector, the next band of its spin lies 6.87 eV higher. Among the states within 0.1 eV of the edge, that vertical distance falls to about 5.27 eV.", "Holes: 18.3 mₑ along a, 41.6 along b and 180 normal to the ab plane, with a harmonic mean of 35.6. Their density-of-states mass, with all bands and valleys, is 18.7 mₑ. At the edge's own wavevector, the next band of its spin lies 0.15 eV lower. Among the states within 0.1 eV of the edge, that vertical distance falls to about 0.01 eV.", "The gap of these bands, 2.67 eV, is well under HSE06's, 4.67, so their edges may be other states than the real ones, or have other shapes.", "The magnetic cell is twice as large as the crystal's primitive cell. That folds the bands, so the next band can be the same one, brought from another wavevector.", "The remaining notes are on the crystal's structure and ground state.", "The magnetic order is undecided, since the lowest states are too close to rank with confidence.", "The gap depends on the order: in r²SCAN and on the same k-points, another state, with a net moment of 1.0 μB per formula unit, has a gap that is 0.17 eV narrower."], "on_the_method": {"known_error": "We have no test on magnets or on bands as narrow as its electrons' and holes', whose masses depend strongly on the functional, and whose real carriers often hop as small polarons."}}, "run_times": {"this_property": ["r²SCAN single point with band energies, 5 runs (18 atoms, 150 k-points, spin-polarised): from 31 s (bands at 1 k-point) to 63 s (bands at 320 k-points) on 16 vCPUs, summing to 4.0 min.", "BoltzTraP2, band interpolation and Boltzmann transport (18 atoms, 10 bands, 122 irreducible k-points): 6 s on 4 vCPUs (AMD EPYC).", "Together these used 64 vCPU-minutes."]}}